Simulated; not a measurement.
{"formula": "PdCu4Al2", "space_group": "I4/mmm", "property": "optical response and colour of a metal", "method": {"name": "r²SCAN", "program": "dft", "known_error": "In our tests on 21 metals, its reflectance near 633 nm missed the measured one by 4 percentage points in the median, but by 19 to 28 in copper, TiN and AuAl₂, and in an earlier test by 38 in VN."}, "notes": ["The spectrum is that of independent particles, without local fields or spin–orbit coupling. The free electrons' damping isn't calculated, but taken as 0.1 eV. The transitions between bands are smeared by 0.1 eV, and their lifetimes, which would smooth peaks and dips, are left out.", "A reflectance is a flat surface's at normal incidence, and the colour is that of its mirror reflection in daylight. They and ε are means over polarisations. The film is free-standing and has that mean ε, and the sunlight is AM1.5G. The sphere is far smaller than the wavelength, and a value for a range is a mean over photon energy. The dip is the lowest clear local minimum from 390 to 750 nm, and its place is only rough.", "r²SCAN puts the filled d bands of Cu too high, so any transitions from them begin too low, in a true metal by some tenths of an eV.", "The lowest plasmon is taken as the first energy at which ε₁ rises through zero with an ε₂ under 2, or under 5 if that zero is sharp. The strongest peak of energy loss can lie far higher. Over 8 eV ε₁ often grazes zero, so the plasmon can be many eV wide, and another zero could have counted. Its energy hasn't been tested against measurement."], "structure": {"cell": {"a": 3.006, "c": 19.586}, "sites": [["Pd", "2a", 0, 0, 0], ["Cu", "4e", 0, 0, 0.1497], ["Cu", "4e", 0, 0, 0.2836], ["Al", "4e", 0, 0, 0.4207]], "relaxed_in": "r²SCAN", "starting_structure": "a calculated one from the Alexandria database"}, "values": {"unscreened_plasma_energy_of_free_electrons_eV": 7.47, "least_unscreened_plasma_energy_over_polarisations_eV": 7.05, "polarisation_of_plasmon_and_onset": "none, as they are those of the mean ε", "lowest_plasmon_eV": 15.8, "interband_onset_eV": null, "reflectance_percent": {"450 nm": 45, "550 nm": 65, "633 nm": 78, "650 nm": 80}, "permittivity_at_633_nm": {"ε1": -13, "ε2": 6.9}, "dip_in_reflectance": {"wavelength_nm": 420, "reflectance_percent": 40}, "interband_ε2": {"0.5 eV": 54, "0.75 eV": 57, "1 eV": 29, "1.25 eV": 15, "1.5 eV": 10, "2 eV": 6.1, "3 eV": 7.7, "5 eV": 6.0}, "plasmonic_quality_−ε1/ε2_at_633_nm": 1.8, "colour_CIELAB": {"L*": 85, "a*": 3, "b*": 19, "C*": 20}, "sunlight_absorbed_by_an_opaque_piece_percent": 24, "daylight_through_a_10_nm_film_percent": 46, "width_of_hyperbolic_range_eV": 0.0, "absorption_of_a_small_sphere_in_water_um2_per_um3": {"400 to 700 nm": 29, "700 to 1350 nm": 2.2}, "mean_interband_ε2_from_800_to_2500_nm": 33}, "ground_state": {"method": "r²SCAN", "program": "dft", "energy_above_hull_meV_per_atom": 48, "magnetic_order": "none"}, "notes_on_the_results": {"notes": ["The free electrons' plasma energy is 7.47 eV (7.7 across c and 7.0 along c). The mean ε₁ first rises through zero at 4.84 eV, but with an ε₂ of 5.7 that is too damped to count as a plasmon. The lowest zero that is sharp, or has little loss, is the plasmon at 15.80 eV.", "Up to 8 eV, the mean ε₂ of the transitions between bands has local peaks of 67 at 0.6 eV, 9.2 at 3.5 eV and 7.0 at 5.4 eV. It is already over 1 at 0.3 eV, the lowest energy that is looked at, so no onset is given. A clear window, in which it stays under 1 just above the plasmon, is looked for only where the plasmon lies under 5 eV.", "At 633 nm, by axis, ε is −12 + 8.1i across c and −14 + 4.7i along c. Depending on the polarisation, it reflects 75% across c and 86% along c, a contrast of 11 points.", "Between 0.5 and 5 eV, a small sphere of it in water absorbs with its most prominent peak at 4.60 eV, where its cross-section for each volume is 72 μm² per μm³ and ε is −1.2 + 5.5i for the polarisation that absorbs most. The sphere's plasmon needs ε₁ near −3.5 and a small ε₂.", "From 2.82 eV to 3.62 eV, ε₁ is negative for one polarisation and positive for another, and that is the widest of several such stretches. But to count as hyperbolic it has to be larger in size than ε₂ in both, and no such range is 0.05 eV wide. Within that stretch it comes nearest at 2.97 eV, where ε is −2.1 + 8.3i across c and 1.7 + 6.5i along c.", "The remaining notes are on the crystal's structure and ground state.", "The crystal's relaxation began in space group Immm with 7 atoms in the primitive cell, and ended within 0.03 Å of the higher symmetry of space group I4/mmm."]}, "run_times": {"this_property": ["r²SCAN single point with independent-particle optics (7 atoms, 675 k-points, 86 bands, k·p interpolation between the k-points): 2.4 min on 4 vCPUs (Intel Xeon)."]}}